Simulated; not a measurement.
{"fragment": "SiF2CH3", "formula": "SiCH3F2", "covered_by": "F*, 18 in the cell, or 14.5 a nm²", "face": "tetragonal MoSi₂(112)", "about": "Part of a network of reactions for the thermal atomic layer deposition of MoSi2 on itself. The slab was cut from the crystal at rev-vdW-DF2's lattice (a = 3.215, c = 7.867 Å), and is 8.3 Å thick, with its lowest 57% of atoms held and Si outermost. In rev-vdW-DF2 it had the lowest surface energy of 19 endings of 9 low-index faces that aren't polar, each in its smallest cell, at chemical potentials midway between those of the film's equilibria with its two neighbouring solids. In rev-vdW-DF2's tests of this slab with Cl, CO and an adatom, a finer k-mesh than the energies' moved an energy of adsorption by up to 0.02 eV (1.8%), a wider cell (where the site was the same) by 0.03 eV (2.3%), and more held layers by 0.09 eV (7.4%), where the percentages are of those energies' mean size. Its outer atoms shift off their symmetric places, in patterns that lie within 0.02 eV a cell of one another. The film is taken to be this form of the crystal, though it may grow in another, or be amorphous.", "method": "Plane-wave PAW DFT in our DFT code. rev-vdW-DF2 made the structures and vibrations, from starts that learned potentials proposed, and r²SCAN+rVV10, optB88-vdW and RPBE are single points on those structures. optB88-vdW is close kin to rev-vdW-DF2, so their agreement shows little. RPBE has no dispersion, so it binds large fragments too weakly, to the slab and to each other. A star marks what is adsorbed. Energies are electronic, with no zero-point energy unless they say so. PET-MAD ran with D3 dispersion. The slab is Mo24Si60, with its lowest 48 atoms held, in a cell of 1.24 nm² by 25 Å, with a dipole correction. Its k-mesh is 2×2 shifted for structures and 3×3 for energies, which are extrapolated from a Gaussian smearing of 0.2 eV. Each energy had a search for lower electronic states. rev-vdW-DF2's also tested for a magnet, and the other methods have spin only where it found one. In a bond or a structure the slab's atoms are marked (s) and the layer's (l), and z is from the slab's highest atom under the layer alone. Atoms count as bonded within 1.22 times the sum of their covalent radii plus 0.1 Å, and hollows of different stacking aren't told apart. Wavenumbers are with the slab held still, so by the reduced mass the stretch of a bond to one of its atoms is too low, by up to about half where that atom is much the lighter. The layer is held still too, so the stretch of a heavy atom's bond to one of its light atoms can be several times too low. The layer's copies are spectators, and whatever the equation names is added to them. Every structure has that same count, which stay whole on the slab but are arranged anew, and its energy is taken against the layer alone, as its own search arranged it, which needn't be the lowest way. What is added can squeeze the spectators into the rest of a small cell, which can cost more than on a wide face at this coverage. Only a metal atom that is added, bare or in a complex, may bond to spectators, and not if one of its ligands is their like. Any other bond to one counts as another species, and so as another step. Whether such a layer would form, or last at a process's temperature, isn't tested here.", "the_layer_alone_in_rev-vdW-DF2": {"copies_by_their_bonds": {"F to 1 Si": 13, "F to 1 Mo and 1 Si": 3, "F to 2 Si": 2}, "it_rebuilds_the_face": "It moves atoms of the slab by up to about 1.5 Å."}, "known_errors": ["Against 9 binding energies of H, O and small molecules on Ru, Rh and Ir, derived from measurements, the mean absolute error was 0.33 eV (29% of the mean size) in rev-vdW-DF2, 0.49 (43%) in r²SCAN+rVV10, 0.33 (29%) in optB88-vdW and 0.29 (25%) in RPBE. In rev-vdW-DF2, all of them were too strong. RPBE's error is mostly that of NH₃ and two alkanes, which it binds too weakly or not at all. In rev-vdW-DF2, 7 differences between them of over 0.2 eV (0.61 on average) were 25% off, and 100% had the right sign. So rev-vdW-DF2 missed our pass mark (0.2 eV and 25%, with differences under 50% off and 85% right in sign). Trends between faces are barely tested. No measured case had a halogen, a precursor or a large ligand, or was on Mo or a compound.", "That check is of clean faces. Among spectators only two values were checked, water's binding among O on Ru and CO's barrier to burning among O on Rh (with 0.44 of a layer, against the measured 0.5), and the mean absolute error was 0.18 eV (20% of the mean size) in rev-vdW-DF2, 0.33 (37%) in r²SCAN+rVV10, 0.18 (21%) in optB88-vdW and 0.27 (30%) in RPBE. These are too few for a pass.", "A lower arrangement may exist. A fragment that is no step's reactant has seldom had such a start.", "Of 161 random states and tops on covered faces, a search twice as long from another seed found one lower by over 0.1 eV for 29 (18%), by 1.12 eV at most, and only a higher one for 25. It found one for 1 of the 2 that had none.", "In 14 random cases with no spin in the narrower cells, VASP's r²SCAN+rVV10 gave the saddles' heights over their two ends within 0.008 eV of this program's on average (1.0% of their mean size), and 0.04 eV at worst."], "search": "The learned potential PET-MAD relaxed 56 starts, and then 32 changes to the lowest. Some were set aside, as one of the slab's atoms left its site (20 starts); it bonded to a spectator (6 starts); it broke up (2 starts); a spectator rose out of contact with the slab (1 start). Another learned potential relaxed the lowest again. DFT relaxed 3 of the proposed structures.", "reaction": "CH4(g) + SiH4(g) + 2 HF(g) → SiF2CH3* + 3.5 H2(g)", "its_energy_eV": {"covered": {"rev-vdW-DF2": -1.97, "r²SCAN+rVV10": -2.19, "optB88-vdW": -2.25, "RPBE": -0.65, "range": "1.60 eV, 91% of their mean size (0.28 eV without RPBE)", "signs": "agree"}, "clean": {"rev-vdW-DF2": -3.19, "r²SCAN+rVV10": -3.4, "optB88-vdW": -3.35, "RPBE": -2.46}}, "rise_from_the_clean_face_eV": {"rev-vdW-DF2": 1.22, "r²SCAN+rVV10": 1.2, "optB88-vdW": 1.1, "RPBE": 1.82, "range": "0.72 eV, 54% of their mean size (0.12 eV without RPBE)", "signs": "agree"}, "in_rev-vdW-DF2": {"bonded": "Si to 1 Si", "bonded_on_the_clean_face": "Si to 1 Si", "bonds_to_the_slab_Å": {"Si5–Si(s)": [2.47]}, "own_bonds_Å": {"C1–H2": 1.1, "C1–H3": 1.1, "C1–H4": 1.1, "C1–Si5": 1.85, "Si5–F6": 1.6, "Si5–F7": 1.6}, "bader_charge_e": 0.24, "bader_charges_e": {"C1": -0.76, "H2": 0.07, "H3": 0.05, "H4": 0.05, "Si5": 2.5, "F6": -0.83, "F7": -0.84}, "work_function_eV": {"the_layer_alone": 6.87, "with_it": 6.62}, "wavenumbers_cm-1": "64 72 106 145 157 166 205 236 309 356 689 761 767 851 916 1243 1396 1402 2957 3040 3075", "to_the_nearest_spectators_Å": ["H2–F(l) 2.42", "H3–F(l) 2.48", "F7–F(l) 2.73"], "structure_Å": "C1 0.00 0.00 2.79; H2 -0.92 -0.45 2.39; H3 0.82 -0.72 2.71; H4 -0.16 0.23 3.86; Si5 0.41 1.62 2.01; F6 -0.65 2.70 2.51; F7 1.84 2.10 2.53; Si(s) 0.52 1.73 -0.46; F(l) -2.34 -1.83 1.00; F(l) 0.32 -2.25 0.82; F(l) 3.49 4.01 1.47"}, "doubts": ["Some of these results are doubtful; see the notes after them."], "notes_on_the_results": {"doubts": ["SiF2CH3*, with the layer, moves an atom of the slab by about 1.39 Å, so it doesn't simply lie on the face as that was cut.", "In rev-vdW-DF2 2 of 3 starts of SiF2CH3* didn't stay as they were. The lowest of those moved an atom of the surface by 2.1 Å, 0.26 eV below the given state, which may be short-lived."]}, "run_times": ["a search for a fragment's layers with the learned potential PET-MAD (113 atoms): 2,383 s on 16 vCPUs (AMD EPYC).", "anneals by molecular dynamics, and relaxations with a learned potential, and not DFT (102 atoms): 85 s on one shared H100.", "relaxations with a learned potential, and not DFT, 2 runs (102 to 109 atoms): 2 to 3 s each on one shared H100.", "rev-vdW-DF2 relaxation of a slab in our DFT code, 8 runs (102 to 109 atoms): 80 to 375 s each on 16 vCPUs (AMD EPYC, Intel Xeon).", "rev-vdW-DF2 single point on a slab in our DFT code, with a search for lower electronic states, 3 runs (102 to 109 atoms): 19 to 268 s each on 16 vCPUs (AMD EPYC).", "a search for a fragment's poses with the learned potential PET-MAD (91 atoms): 665 s on 16 vCPUs (AMD EPYC).", "a search for a fragment's poses among spectators with the learned potential PET-MAD (109 atoms): 453 s on 16 vCPUs (Intel Xeon).", "r²SCAN+rVV10 single point on a slab in our DFT code, with a search for lower electronic states, 2 runs (102 to 109 atoms): 132 to 160 s each on 16 vCPUs (AMD EPYC).", "optB88-vdW single point on a slab in our DFT code, with a search for lower electronic states, 2 runs (102 to 109 atoms): 37 to 109 s each on 16 vCPUs (AMD EPYC, Intel Xeon).", "RPBE single point on a slab in our DFT code, with a search for lower electronic states, 2 runs (102 to 109 atoms): 23 to 47 s each on 16 vCPUs (AMD EPYC).", "rev-vdW-DF2 force constants of an adsorbate by finite differences in our DFT code, 2 runs (109 atoms): 247 to 316 s each on 16 vCPUs (AMD EPYC)."]}